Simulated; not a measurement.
{"formula": "Ca2ZrNi9", "space_group": "R-3m", "property": "electric field gradients and quadrupole couplings", "method": {"name": "r²SCAN", "program": "our DFT code", "known_error": "In our tests on 74 crystals, none a known magnet or with a U, 83 quadrupole couplings lay typically 10% from the measured ones, but small ones can be far off, and in four salts with nearly degenerate d orbitals Fe's Mössbauer splittings were mostly 1.6 to 3 times too large."}, "notes": ["The gradients are for atoms at rest. Vzz is the tensor's principal value of largest size. A coupling is the size of eQVzz/h, for the isotope's tabulated quadrupole moment Q (Stone, IAEA, INDC(NDS)-0833, 2021). A site's number counts its element's sites in the structure's order.", "The gradients are those of the magnetic state, whose order, uneven filling of the orbitals or slight distortion can give a site a gradient or an asymmetry that the structure's symmetry forbids. Where it makes a site's atoms differ, the largest is given. An NQR line leaves out the hyperfine field of that order, which would split it."], "caution": "Some of these results are doubtful; see the notes after them.", "values": {"sites": {"Ca": {"Vzz_1e21_V_per_m2": -0.84, "asymmetry": 0.0, "Vzz_axis": "along c", "isotope": "43Ca", "quadrupole_coupling_size_MHz": 0.831, "highest_NQR_line_MHz": 0.178}, "Zr": {"Vzz_1e21_V_per_m2": 9.06, "asymmetry": 0.0, "isotope": "91Zr", "quadrupole_coupling_size_MHz": 38.5, "highest_NQR_line_MHz": 11.6}, "Ni1": {"Vzz_1e21_V_per_m2": -3.2, "asymmetry": 0.0, "isotope": "61Ni", "quadrupole_coupling_size_MHz": 12.5, "highest_NQR_line_MHz": 6.26}, "Ni2": {"Vzz_1e21_V_per_m2": 0.49, "asymmetry": 0.0, "isotope": "61Ni", "quadrupole_coupling_size_MHz": 1.93, "highest_NQR_line_MHz": 0.966}, "Ni3": {"Vzz_1e21_V_per_m2": -2.04, "asymmetry": 0.35, "isotope": "61Ni", "quadrupole_coupling_size_MHz": 8.01, "highest_NQR_line_MHz": 4.08}}}, "structure": {"cell": {"a": 4.836, "c": 24.304}, "sites": [["Ca", "6c", 0, 0, 0.1406], ["Zr", "3a", 0, 0, 0], ["Ni", "3b", 0, 0, 0.5], ["Ni", "6c", 0, 0, 0.3331], ["Ni", "18h", 0.1662, 0.8338, 0.4126]], "relaxed_in": "r²SCAN", "starting_structure": "a calculated one from the Alexandria database"}, "ground_state": {"method": "r²SCAN", "program": "our DFT code", "energy_above_hull_meV_per_atom": 49, "magnetic_order": "ferromagnetic", "kind_of_order_is_decided_in_this_method": false}, "notes_on_the_results": {"notes": ["The gradient at Ni1, Ni2 and Ni3 is less sure than the known error says. In our repeats of gradients over 0.3 × 10²¹ V/m² that passed our other checks, our DFT code's and VASP's sizes differed by over a quarter at 17 of 48 sites of Ni and 12 of 44 of Ir, against 4% of all others.", "At Zr, Ni1, Ni2 and Ni3, a coarser mesh of k-points may change the gradient by up to a quarter, or by 0.04 × 10²¹ V/m² where it is small.", "The remaining notes are on the crystal's structure and ground state.", "The magnetic order is undecided, since the lowest states are too close to rank with confidence. DFT often gives a metal weak moments that the real one lacks, so this one's may not be real."]}, "run_times": {"this_property": ["Our DFT code, r²SCAN single point with electric field gradients, 2 runs (12 atoms, spin-polarised): 29 s (500 k-points) and 54 s (1,323 k-points) on 16 vCPUs."]}}